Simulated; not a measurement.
{"formula": "La2Ti2O7", "space_group": "P2_1", "property": "large polarons", "method": {"name": "r²SCAN, by Fröhlich's model and Feynman's solution of it, from the band masses, the Born charges and the vibrations at Γ", "program": "dft", "known_error": "In our tests on six simple semiconductors and halides, the electrons' coupling lay within 20% of the value that follows from measurements in five (listed by Devreese, arXiv:cond-mat/0004497) and was half of it in CuCl (whose measured phonon we took from memory), and holes, edges of d or f bands and compounds of Pb, Bi or Po weren't tested."}, "notes": ["Masses are in electron masses, at the polar phonons' energy from each band edge, and α is the Fröhlich coupling. The model leaves out short-range forces, which can trap a carrier whatever its α.", "Here k is in the reciprocal vectors of the cell that is given.", "The remaining notes are on the crystal's structure and ground state.", "In a wide-gap oxide of Ti, V, Nb, Ta, Mo or W, the gap in r²SCAN is typically 0 to 15% below the measured edge of absorption, by our tests."], "values": {"electron_frohlich_coupling": 3.87, "electron_polaron_binding_meV": 267, "electron_polaron_mass_m_e": 6.2, "hole_frohlich_coupling": 5.71, "hole_polaron_binding_meV": null, "hole_polaron_mass_m_e": null, "mean_longitudinal_polar_phonon_meV": 67}, "structure": {"cell": {"a": 7.784, "b": 5.563, "c": 13.08, "beta": 98.58}, "sites": [["La", "2a", 0.1475, 0, 0.0819], ["La", "2a", 0.2267, 0.5901, 0.4026], ["La", "2a", 0.2792, 0.0959, 0.6148], ["La", "2a", 0.3504, 0.5433, 0.8892], ["Ti", "2a", 0.0319, 0.5842, 0.6193], ["Ti", "2a", 0.0774, 0.0534, 0.8225], ["Ti", "2a", 0.417, 0.5491, 0.1741], ["Ti", "2a", 0.4725, 0.0855, 0.379], ["O", "2a", 0.0333, 0.3305, 0.5177], ["O", "2a", 0.0297, 0.8954, 0.686], ["O", "2a", 0.0864, 0.7928, 0.9076], ["O", "2a", 0.1033, 0.3856, 0.7265], ["O", "2a", 0.1217, 0.2734, 0.9303], ["O", "2a", 0.1741, 0.6318, 0.1952], ["O", "2a", 0.2233, 0.0504, 0.3925], ["O", "2a", 0.2733, 0.6607, 0.5932], ["O", "2a", 0.3273, 0.0209, 0.8083], ["O", "2a", 0.3835, 0.278, 0.1028], ["O", "2a", 0.4033, 0.7633, 0.0611], ["O", "2a", 0.4381, 0.3998, 0.3154], ["O", "2a", 0.4761, 0.3298, 0.5197], ["O", "2a", 0.4897, 0.8915, 0.2705]], "relaxed_in": "r²SCAN", "starting_structure": "a measured one from the Crystallography Open Database"}, "ground_state": {"method": "r²SCAN", "program": "dft", "energy_above_hull_meV_per_atom": 0, "magnetic_order": "none"}, "notes_on_the_results": {"notes": ["ε∞ is 5.17 and ε₀ is 61.4, and 1/ε∞ − 1/ε₀, as a mean over directions, is 0.176. The longitudinal polar modes that screen most lie between 31 and 99 meV. One mean stands for them only roughly.", "Electrons, at Γ: the conductivity mass is 2.1, and α uses ⟨√m⟩² = 2.1. Summed over the polar modes, α is 3.87, and with a mean phonon of 65 meV the length √(ħ/2mω) is 5.3 Å. The polaron is bound by 267 meV, and its mass is 6.2. With the band's anisotropy, the coupling adds to the polaron's mass, to first order, as α = 4.64 would in a round band. By direction and band, the masses run from about 0.90 to 6.1 or more, so one mass stands for them only roughly. So heavy a carrier, with so short a length, may really be a small polaron, which this model doesn't describe. The band is no ellipsoid, and by a rough estimate its warping could change the polaron's mass by a tenth to a fifth.", "Holes, at a point near k = (0, 0.18, 0): the conductivity mass is 6.7, and α uses ⟨√m⟩² = 4.7. Summed over the polar modes, α is 5.71, and with a mean phonon of 66 meV the length √(ħ/2mω) is 3.5 Å. The polaron is bound by 419 meV, and its mass is 45. With the band's anisotropy, the coupling adds to the polaron's mass, to first order, as α = 6.32 would in a round band. By direction and band, the masses run from about 2.8 to 12 or more, so one mass stands for them only roughly. The polaron's binding and mass count as no value, since so strongly coupled a carrier may well trap itself and hop, which a large polaron's model doesn't describe. Many carriers would lie further from the edge than the band was followed, so the conductivity mass and the polaron's mass are rough.", "Each band within 0.12 eV of an edge is calculated out to 0.4 Å⁻¹ from it, and interpolated smoothly between the calculated directions. The conductivity mass is from the carriers' mean squared speed in those bands, by Boltzmann's weights. Their kT is set to two fifths of the phonons' energy, so that a parabolic band's current would be carried at that energy.", "For the coupling and the range of masses, a band is taken as a parabola in each direction, which understates α and the polaron's mass where it flattens further out. Where it doesn't reach the phonons' energy, the parabola is fitted where it comes nearest to that, and is rough. In the coupling, a split-off band counts by its Boltzmann factor at 300 K, or is left out if it's over 0.04 eV away and flat in some direction. A polaron's mass is the conductivity mass times the factor that Feynman's whole solution gives for the ellipsoid that best fits its band."]}, "run_times": {"this_property": ["r²SCAN DFPT Γ-point phonons, permittivity and Born charges with their ground state (44 atoms, 18 k-points, 6×6×6 k-mesh for the field's response in a reduced basis): 2.8 h on 16 vCPUs (AMD EPYC).", "r²SCAN single point with band energies, 3 runs (44 atoms, 18 k-points): from 14 s (bands at 1 k-point) to 7.5 min (bands at 197 k-points) on 16 vCPUs (AMD EPYC), summing to 12 min.", "Together these used 48 vCPU-hours."]}}